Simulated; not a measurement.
{"formula": "Nb4CrSi3", "space_group": "I4/mcm", "property": "surface energy and work function", "of": {"face": "(1 0 0)", "termination": "Nb, with Si at 0.62 Å beneath it as cut"}, "method": {"name": "r²SCAN on a slab", "program": "dft", "known_error": "In our r²SCAN tests on four faces of Fe and Ni, work functions were 0.25 to 1.0 eV too low, and Fe's mean surface energy matched measurement; other magnets' are untested."}, "notes": ["The slab was started in the crystal's magnetic order, and no other was tried at the face.", "The surface stress is rough: in our test on one face of a metal, it went from 0.8 to 1.9 N/m with the mesh and the thickness.", "The moments are sizes, for each element's outermost atoms, however deep those lie. Each is within a sphere whose radius is about 0.4 of its atom's shortest bond, so a change in that bond at the face changes the value by that alone.", "The cut breaks 32.5 Nb–Si (2.67 to 2.87 Å), 16.3 Nb–Cr (3.17 Å) and 8.1 Nb–Nb (2.83 Å) bonds per nm², for the two new faces together.", "The slab is bare and stoichiometric. A learned potential (PET-OMat) chose its cut and starting positions, from which r²SCAN relaxed it. A reconstruction may have been missed, and no other thickness was tried.", "The remaining notes are on the crystal's structure and ground state.", "r²SCAN puts the magnetic metals Cr, Fe and Co too low in energy beside many of their compounds, so one that has been made can seem unstable, most of all where that element is among its competing phases.", "r²SCAN can give a metal moments that are too large, or that the real one lacks, and can choose the wrong order."], "structure": {"cell": {"a": 9.96, "c": 4.938}, "sites": [["Nb", "16k", 0.0808, 0.2186, 0], ["Cr", "4b", 0, 0.5, 0.25], ["Si", "4a", 0, 0, 0.25], ["Si", "8h", 0.1566, 0.6566, 0]], "relaxed_in": "r²SCAN", "starting_structure": "a calculated one from the Materials Project", "slab": {"atoms": 64, "thickness_A": 19.9, "surface_cell": {"a": 4.94, "b": 9.96, "gamma": 90.0}}}, "values": {"surface_energy_J_per_m2": 2.61, "work_function_eV": 4.4, "tensile_surface_stress_averaged_over_directions_N_per_m": 3.3, "outer_atoms_move_out_from_slab_middle_A": {"Nb": -0.11}, "moment_within_spheres_of_topmost_atoms_μB": {"Cr": 2.64}, "their_moment_within_spheres_in_the_crystal_μB": {"Cr": 2.49}}, "ground_state": {"method": "r²SCAN", "program": "dft", "energy_above_hull_meV_per_atom": 2, "magnetic_order": "antiferromagnetic"}, "run_times": {"this_property": ["The learned potential PET-OMat, first guess at the structure, which DFT may not use (32 atoms): 12 s on 4 vCPUs (AMD EPYC).", "The learned potential PET-OMat, screening and relaxations of candidate slabs, 5 runs: from 44 s (at most 96 atoms, 1 face) to 2.0 min (at most 96 atoms, 6 faces) on 16 vCPUs, summing to 6.1 min.", "r²SCAN relaxation in a fixed cell, 3 runs (spin-polarised, cell with vacuum): from 2.9 min (64 atoms, 32 k-points, 5 steps) to 20 min (96 atoms, 16 k-points, 7 steps) on 16 vCPUs (Intel Xeon), summing to 27 min.", "r²SCAN single point, 6 runs (spin-polarised): from 94 s (32 atoms, 450 k-points) to 8.2 min (96 atoms, 30 k-points, cell with vacuum) on 16 vCPUs, summing to 22 min.", "Together these used 15 vCPU-hours.", "These runs were for 3 cuts of its faces together."]}}